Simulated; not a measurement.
{"formula": "Ba2NiTe3O12", "space_group": "R-3m", "property": "electronic permittivity and Born charges", "method": {"name": "HSE06 perturbation theory, with the ions held, on the structure from r²SCAN+U (U = 2.4 eV on Ni), in its magnetic order and averaged over that order's domains", "program": "dft", "known_error": "In our tests of HSE06 on 15 magnetic insulators, beside four in which it gave no value or didn't finish, the electronic permittivity was typically 6% from the measured one, and no crystal's mean error was much over 10%, except in two compounds of Eu, whose values were 20 and 51% too high."}, "notes": ["The indices and the reflectance, at normal incidence, hold well below the gap and above the vibrations, and the polarisability is by Clausius and Mossotti's relation. A single permittivity is a mean over directions, and the single index and the reflectance follow from the mean electronic permittivity. The principal indices are listed lowest first, and the birefringence is their spread.", "Tensors have x along a and y in the plane of a and b, and a Born tensor is that of the atom at its site's listed position, with a row for each direction of the field. An element's sites are numbered in the structure's order.", "The values leave out spin–orbit coupling.", "The remaining notes are on the crystal's structure and ground state.", "In our tests on oxides of divalent Mn or Ni, the gap in r²SCAN with a U was mostly too narrow, by up to 1.8 eV.", "r²SCAN+U can choose the wrong magnetic order, or give one to a crystal that really has none."], "caution": "Some of these results are doubtful; see the notes after them.", "values": {"electronic_permittivity": 3.61, "refractive_index": 1.9, "principal_refractive_indices": [1.895, 1.895, 1.906], "birefringence": 0.011, "reflectance_below_the_gap": 0.096, "electronic_polarisability_Å3_per_formula_unit": 28.8, "electronic_permittivity_tensor": [[3.59, 0, 0], [0, 3.59, 0], [0, 0, 3.63]], "born_charges_e": [{"site": "Ba", "mean": 2.78, "tensor": [[2.72, 0, 0], [0, 2.72, 0], [0, 0, 2.91]]}, {"site": "Ni", "mean": 2.17, "tensor": [[2.15, 0, 0], [0, 2.15, 0], [0, 0, 2.23]]}, {"site": "Te", "mean": 5.36, "tensor": [[5.32, 0, 0], [0, 6.56, 0.86], [0, -0.08, 4.2]]}, {"site": "O1", "mean": -2.17, "tensor": [[-2.0, -0.97, -0.11], [-0.97, -3.12, 0.06], [-0.15, 0.09, -1.4]]}, {"site": "O2", "mean": -1.79, "tensor": [[-1.88, 0.36, 0.07], [0.36, -1.46, -0.04], [0.15, -0.09, -2.04]]}]}, "structure": {"cell": {"a": 7.278, "c": 16.966}, "sites": [["Ba", "6c", 0, 0, 0.356], ["Ni", "3a", 0, 0, 0], ["Te", "9d", 0.5, 0, 0.5], ["O", "18h", 0.1315, 0.8685, 0.1904], ["O", "18h", 0.1406, 0.8594, 0.9409]], "relaxed_in": "r²SCAN+U (U = 2.4 eV on Ni)", "starting_structure": "a calculated one from the Alexandria database"}, "ground_state": {"method": "r²SCAN+U", "program": "dft", "energy_above_hull_meV_per_atom": 52, "magnetic_order": "antiferromagnetic", "kind_of_order_is_decided_in_this_method": false}, "notes_on_the_results": {"notes": ["The structure's stability wasn't tested in HSE06. In r²SCAN+U a vibration at Γ is imaginary, at 35i cm⁻¹.", "The remaining notes are on the crystal's structure and ground state.", "The magnetic order is undecided, since the lowest states are too close to rank with confidence. The spins lie 7.0 Å or more apart and hardly couple, so they would be paramagnetic at all but the lowest temperatures.", "The gap depends on the order: in r²SCAN+U and on the same k-points, another state, with a net moment of 2.0 μB per formula unit, has a gap that is 0.10 eV narrower."]}, "run_times": {"this_property": ["HSE06 single point (36 atoms, 15 k-points, spin-polarised): 41 s on 16 vCPUs (AMD EPYC).", "HSE06 DFPT permittivity and Born charges with their ground state (36 atoms, 15 k-points, spin-polarised): 80 min on 32 vCPUs (AMD EPYC).", "Together these used 43 vCPU-hours."]}}